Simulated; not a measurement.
{"formula": "Cr2MoO6", "space_group": "P4_2/mnm", "property": "magnetocrystalline anisotropy and orbital moments", "method": {"name": "r²SCAN with spin–orbit coupling, in the projected form, by second variation, without the spins' canting", "program": "dft", "known_error": "On insulators with first-row d³ or high-spin d⁵ ions in our tests, it missed the measured anisotropy by up to 0.35 meV per magnetic atom. On eight of those in the DFT code, second variation missed by up to 0.13 meV, which was half of that crystal's measured value, and gave the wrong sign for one with a tiny anisotropy. r²SCAN has no unique form for spins that can tilt. On 60 random magnets with small cells, in the DFT code but with older PAW data and coarser k-meshes, the spin–orbit part in its multicollinear form, which we trust less, differed from the projected form's by a median of 21%, and had the other sign for 6."}, "notes": ["In the calculated order, spins are opposed in all of the Cr–Cr pairs at 2.92 Å and in none at 3.57 Å. The real crystal's pattern can be another.", "Spin–orbit coupling is added to the collinear state by second variation. In r²SCAN the spin moments within atomic spheres are Cr ±2.32 μB. This calculation leaves out the U, so its moments and gap differ from the ground state's. Without spin–orbit coupling, and on a rough k-mesh, the gap is about 0.7 eV.", "The anisotropy is for 0 K, and includes the dipolar energy. We haven't tested the orbital moments against measurements.", "The remaining notes are on the crystal's structure and ground state.", "In our tests on oxides, the gap in r²SCAN with a U missed measured ones by 0.5 eV on average, and was about as often too wide as too narrow.", "r²SCAN+U can choose the wrong magnetic order, or give one to a crystal that really has none."], "caution": "Some of these results are doubtful; see the notes after them.", "values": {"anisotropy_constant_MJ_per_m3": -0.16, "anisotropy_energy_meV_per_magnetic_atom": -0.047, "easy_plane_at_right_angles_to": "c", "direction_is_clear_of_the_known_error": false, "orbital_moments_μB": {"spins along c": {"Cr": -0.025}, "spins along a": {"Cr": -0.024}}}, "structure": {"cell": {"a": 4.582, "c": 8.852}, "sites": [["Cr", "4e", 0, 0, 0.3351], ["Mo", "2a", 0, 0, 0], ["O", "4f", 0.3001, 0.3001, 0], ["O", "8j", 0.3045, 0.3045, 0.3397]], "relaxed_in": "r²SCAN+U (U = 1 eV on Cr and 2.7 eV on Mo)", "starting_structure": "a guess, made by putting other elements into another crystal's structure, and relaxing or resizing it with learned potentials"}, "ground_state": {"method": "r²SCAN+U", "program": "dft", "energy_above_hull_meV_per_atom": 12, "magnetic_order": "antiferromagnetic"}, "notes_on_the_results": {"notes": ["The spins come out lying in the plane at right angles to c. Along c they cost 0.047 meV per magnetic atom more, so K = −0.161 MJ/m³, to within about 0.006 from the k-points and their smearing. K is less than semilocal functionals usually miss by in an insulator, so which direction is easier isn't settled.", "In meV per magnetic atom, the energy along a less that along c is made of +0.018 from spin–orbit coupling in second variation and −0.065 from the dipolar fields between the atoms (without a sample's shape). Half the change in each element's spin–orbit energy is Cr −0.007, Mo +0.026, O +0.000. That splits what two elements cause together equally between them, and would add up to the first part if second order were exact.", "Orbital moments are means over a site's atoms, projected on orthogonalised (Löwdin) atomic orbitals, in second variation, and positive where parallel to the atom's spin.", "The dipolar part is summed over the spin density of the run without spin–orbit coupling. It leaves out each atom's field on itself, taking an atom to be all the points that lie nearest to it. With touching spheres as the atoms, it would be −0.070 meV per magnetic atom, in place of −0.065.", "In its projected form, r²SCAN sees the spin density only along the direction that is being tested, so a tilt of the spins away from that direction has no exchange field. Symmetry lets the spins cant when they lie along some of these directions. The projected form leaves out the energy of that canting, which can exceed the whole anisotropy, and reverse its sign. Second variation in the multicollinear form, which includes canting but can also give an ion a false anisotropy, above all one of spin ½, would make the whole energy along a less that along c −0.047 meV per magnetic atom, in place of −0.047.", "The finest k-mesh has 576 points, with a smearing of 0.05 eV. The directions are compared by their free energies at that smearing. The PAW data and the cutoff, of 594 eV, are the defaults of the DFT code."]}, "run_times": {"this_property": ["r²SCAN single point, 2 runs (18 atoms, spin-polarised): 42 s (75 k-points) and 45 s (72 k-points) on 4 vCPUs (Intel Xeon).", "NumPy and SciPy, dipolar sum over the spin density: 25 s on 4 vCPUs (Intel Xeon).", "r²SCAN single point with force-theorem magnetic anisotropy, continued from the converged state, 2 runs (18 atoms, 72 k-points, 576-point k-mesh for the non-self-consistent bands, spin-polarised): 5.5 to 7.1 min each on 4 vCPUs (Intel Xeon).", "Together these used 58 vCPU-minutes."]}}